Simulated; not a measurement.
{"formula": "SrZrO3", "space_group": "P4mm", "property": "electronic permittivity and Born charges", "method": {"name": "HSE06 perturbation theory, with the ions held, on the structure from r²SCAN", "program": "dft", "known_error": "In our tests of HSE06 on 19 crystals without moments, the electronic permittivity was typically 2% from the measured one, and at worst 35% too low."}, "notes": ["The indices and the reflectance, at normal incidence, hold well below the gap and above the vibrations, and the polarisability is by Clausius and Mossotti's relation. A single permittivity is a mean over directions, and the single index and the reflectance follow from the mean electronic permittivity. The principal indices are listed lowest first, and the birefringence is their spread.", "Tensors have x along a and y in the plane of a and b, and a Born tensor is that of the atom at its site's listed position, with a row for each direction of the field. An element's sites are numbered in the structure's order.", "The structure's stability wasn't tested in HSE06.", "The remaining notes are on the crystal's structure and ground state.", "The gap in r²SCAN is typically 20 to 30% too narrow, by our tests."], "structure": {"cell": {"a": 4.138, "c": 4.184}, "sites": [["Sr", "1a", 0, 0, 0], ["Zr", "1b", 0.5, 0.5, 0.4603], ["O", "1b", 0.5, 0.5, 0.9435], ["O", "2c", 0.5, 0, 0.4211]], "relaxed_in": "r²SCAN", "starting_structure": "a calculated one from the Materials Project"}, "values": {"electronic_permittivity": 3.95, "refractive_index": 1.99, "principal_refractive_indices": [1.983, 1.99, 1.99], "birefringence": 0.008, "reflectance_below_the_gap": 0.109, "electronic_polarisability_Å3_per_formula_unit": 8.48, "electronic_permittivity_tensor": [[3.96, 0, 0], [0, 3.96, 0], [0, 0, 3.93]], "born_charges_e": [{"site": "Sr", "mean": 2.53, "tensor": [[2.55, 0, 0], [0, 2.55, 0], [0, 0, 2.48]]}, {"site": "Zr", "mean": 5.7, "tensor": [[5.72, 0, 0], [0, 5.72, 0], [0, 0, 5.65]]}, {"site": "O1", "mean": -2.71, "tensor": [[-1.79, 0, 0], [0, -1.79, 0], [0, 0, -4.55]]}, {"site": "O2", "mean": -2.75, "tensor": [[-1.86, 0, 0], [0, -4.62, 0], [0, 0, -1.79]]}]}, "ground_state": {"method": "r²SCAN", "program": "dft", "energy_above_hull_meV_per_atom": 49, "magnetic_order": "none"}, "notes_on_the_results": {"notes": ["The remaining notes are on the crystal's structure and ground state.", "The crystal lies 49 meV per atom above another structure of this formula, a measured one (COD 1528398) in space group Pnma."]}, "run_times": {"this_property": ["HSE06 single point (5 atoms, 36 k-points): 4 s on 16 vCPUs (Intel Xeon).", "HSE06 DFPT permittivity and Born charges with their ground state (5 atoms, 36 k-points, further k-points of its own for the field's response): 17 s on 16 vCPUs (AMD EPYC).", "Together these used 5.6 vCPU-minutes."]}}